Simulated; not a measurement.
{"formula": "CsCuOsBr6", "space_group": "P312", "property": "refractive index and optical absorption", "method": {"name": "r²SCAN+rVV10 by independent particles, moved to HSE06's gap, without excitons, local fields, phonons or spin–orbit coupling", "program": "dft", "known_error": "Our tests don't cover a spectrum that fails its checks."}, "notes": ["Coordinates of k are in the reciprocal axes of the conventional cell.", "The remaining notes are on the crystal's structure and ground state.", "r²SCAN binds monovalent Cu in halides too weakly against divalent Cu and the metal, by 0.3 to 0.5 eV for each Cu atom in our tests against measurement. So it makes the real CuCl, CuBr and CuI unstable, and halides with less Cu too stable.", "Without a U, the gap in r²SCAN+rVV10 of a compound with moments on an open d shell can be several times too narrow.", "The magnetic orders were compared without spin–orbit coupling, which is strong on Os, and can change which is lowest.", "r²SCAN+rVV10 can choose the wrong magnetic order, or give one to a crystal that really has none."], "caution": "Some of these results are doubtful; see the notes after them.", "structure": {"cell": {"a": 6.558, "c": 8.165}, "sites": [["Cs", "1a", 0, 0, 0], ["Cu", "1d", "1/3", "2/3", 0.5], ["Os", "1f", "2/3", "1/3", 0.5], ["Br", "6l", 0.3639, 0.0123, 0.6732]], "relaxed_in": "r²SCAN+rVV10", "starting_structure": "a calculated one from the Alexandria database"}, "values": {"refractive_index_at_589_nm": null, "onset_of_direct_absorption_at_1_per_μm_eV": null}, "ground_state": {"method": "r²SCAN+rVV10", "program": "dft", "energy_above_hull_meV_per_atom": 116, "magnetic_order": "ferromagnetic", "kind_of_order_is_decided_in_this_method": false}, "notes_on_the_results": {"notes": ["The unshifted direct gap is under 0.15 eV. The dipoles grow as one over that gap, and a shift doesn't shrink them, so the absorption near the edge can be far too high. So none of the figures in these notes is given as a value.", "Optical spectrum by independent particles, in the DFT code with r²SCAN+rVV10, without excitons, local fields, phonons or spin–orbit coupling. Every transition is moved up by 0.65 eV, which makes the least direct gap 0.74 eV, as in HSE06. The band gap in HSE06 is 0.67 eV, and without phonons nothing is absorbed between the two.", "The transition across r²SCAN+rVV10's least direct gap, at a point near k = (0.66, −0.32, 0.07), is weak: its Kane energy 2|p|²/m is 0.06 eV, as a mean over polarisations (0.08 across c and 0.00 along c). No transition at that point up to 3.0 eV higher has a mean Kane energy of 1 eV. But absorption is strong just above that gap, from transitions at other k-points, so this one doesn't describe the edge, which is given no Kane energy.", "Averaged over polarisations, absorption reaches 1 per μm (10⁴ cm⁻¹) at 0.74 eV, which is 0.08 eV above the band gap of 0.67 eV, and 10 per μm at 0.77 eV. At 589 nm (2.10 eV) it is 0.39 per μm.", "The polarisations' onsets lie close together: their spread, from where one reaches 1 per μm to where all do, is 0.05 eV.", "Up to 8 eV, the mean ε₂, smoothed by 0.1 eV, has 5 peaks, of which the lowest in energy and the most prominent are 32 at 0.9 eV, 1.6 at 3.4 eV, 3.6 at 5.5 eV and 4.8 at 7.0 eV.", "With the ions held, the mean permittivity is 12.58 in the static limit, for a long-wave index of 3.55 and a birefringence of 2.056. At 589 nm the mean refractive index is 1.62 (1.28 across c and 2.15 along c), with a birefringence of 0.868. That photon's energy lies above the direct gap, so the index there is the real part of a complex one, and can change fast with the wavelength. The mean index rises by 0.5628 from 656 to 486 nm, for an Abbe number of 1.1, which doesn't count, since the crystal absorbs at or near those wavelengths.", "Sunlight (AM1.5G) offers 61.1 mA/cm² above the band gap of 0.67 eV, of which a film 500 nm thick on a mirror, with no reflection at its front, absorbs 43.9 by direct transitions. With only the radiative loss of a perfect absorber with that gap, the film's efficiency would be 15.5%.", "The shift exceeds the gap that it corrects, so the strength of the absorption near the edge is uncertain. In a magnet one shift for all transitions is crude, and those within an ion's own shell, which colour many such crystals, are missing. If p, d or f levels of Os form a band edge, spin–orbit coupling mixes them, which can brighten a weak or forbidden transition, though not one that parity forbids.", "The remaining notes are on the crystal's structure and ground state.", "The magnetic order is undecided, since the lowest states are too close to rank with confidence."]}, "run_times": {"this_property": ["HSE06 single point with band energies, 3 runs (9 atoms, 24 k-points, spin-polarised): from 23 s (bands at 5 k-points) to 54 s (bands at 4 k-points) on 16 vCPUs, summing to 1.8 min.", "PBEsol+U single point (9 atoms, 12 k-points, spin-polarised): 9 s on 4 vCPUs (Intel Xeon).", "PBEsol+U search for the lowest filling of the orbitals (9 atoms, 12 k-points, spin-polarised, light settings): 30 s on 4 vCPUs (Intel Xeon).", "PBEsol+U single point (9 atoms, 12 k-points, spin-polarised): 9 s on 4 vCPUs (Intel Xeon).", "r²SCAN+rVV10 single point with independent-particle optics (9 atoms, 384 k-points, 102 bands, k·p interpolation between the k-points, spin-polarised): 82 s on 16 vCPUs (Intel Xeon).", "r²SCAN+rVV10 single point with independent-particle optics (9 atoms, 384 k-points, 1 k-point for the optics, 18 empty bands, spin-polarised): 67 s on 16 vCPUs (Intel Xeon).", "Together these used 71 vCPU-minutes."]}}